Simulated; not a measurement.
{"material": "Pa-3 PdAs₂(100) on Im-3m Cr(100)", "family": "joints between two conductors", "design": {"substrate": "Cr", "film": "PdAs2", "fit": 1}, "method": "One abrupt interface between two stoichiometric slabs in vacuum, at 0 K, with the film strained to the substrate. Indices are on the axes of each space group's standard setting. Each crystal was relaxed beforehand in r²SCAN+rVV10 in VASP. The learned potential PET-MAD ranked its faces and endings, and with D3 chose the arrangement, and but for magnetic metals and some other magnets set the film's thinning and inner displacements and each slab's far face, which DFT holds as they are. r²SCAN+rVV10 in our DFT code (PAW, 480 eV, dipole correction) relaxed up to 6 Å on each side of the interface, and the same atoms of each slab alone, for up to three pairs of endings. The values are those of the pair with the highest work of separation less the cost of its two cuts, which is the potential's less what the bare slabs gain in DFT.", "check_against_measurements": {"summary": "The works were compared with published values for 30 pairs. The 6 pairs of solid elements, whose values rest on estimated surface energies, were 0.27 J/m² off (root mean square), but the 24 of a metal on a carbide, nitride or boride, mostly measured as liquid drops and then raised by 28% (the median by which the solid metals' calculated surface energies exceed their liquids' measured surface tensions), were 1.3 J/m² too high on average, and their differences hardly beat predicting none (1.15 against 1.26 J/m²). The work functions of 41 faces, nearly all of elements, were 0.31 eV off, and 0.11 eV too low on average. Works between other compounds, and the distance, are unchecked. About a fifth of the library was added after this comparison: most of its magnets, ordered alloys and semimetals, every crystal of over 24 atoms, and those with Pr, Nd or a noble gas.", "properties": {"work of separation": {"bar": "missed, with an error in a change of 1.18 J/m², against a bar of 0.45 and 1.44 for predicting no change", "least_change_taken_as_resolved": "1.45 J/m²"}, "contact potential": {"bar": "missed, with an error in a change of 0.41 eV, against a bar of 0.30 and 0.82 for predicting no change", "least_change_taken_as_resolved": "0.45 eV"}}}, "warnings": ["r²SCAN makes chromium's moments several times too large, and its real order is a spin-density wave, so these values needn't be real chromium's.", "Chromium's calculated lattice constant is 2.3% over the measured one, so the strains aren't real chromium's.", "Nothing tests how far the two crystals would react in time, or whether this interface could be grown. Other faces, endings or oxygen contents can give very different values."], "substrate": {"formula": "Cr", "space_group": "Im-3m", "lattice_lengths_A": [2.951, 2.951, 2.951], "face": "(100)", "cells_in_the_ending": 1, "outer_planes_before_relaxing": "Cr, Cr at 1.5 Å, Cr at 3.0 Å", "space_group_note": "The group is that without the spins. The cell was relaxed in a magnetic order of lower symmetry.", "bare_work_function_eV": 3.82}, "film": {"formula": "PdAs2", "space_group": "Pa-3", "lattice_lengths_A": [6.01, 6.01, 6.01], "face": "(100)", "cells_in_the_ending": 1, "outer_planes_before_relaxing": "As₂, Pd₂ at 0.7 Å, As₂ at 1.4 Å", "on_the_relaxed_bare_face": "each element's outermost atom lies at a depth of 0.0 Å for As and 0.9 Å for Pd", "note": "The lattice lengths are the unstrained crystal's, and the bare levels the strained film's.", "bare_work_function_eV": 5.22}, "fit": "1 cell of PdAs₂(100) on 4 of Cr(100), with [001] along [010], in 34.8 Å² and 56 atoms; the film is strained by −1.8% and −1.8% in the plane and +1.4% along its normal", "values": {"work_of_separation_J_per_m2": 2.61, "shortest_distance_across_A": 2.39, "contact_potential_eV": 1.4}, "standard_errors": {}, "definitions": {"work_of_separation_J_per_m2": "The energy to part the interface into two relaxed slabs, with the film still strained.", "shortest_distance_across_A": "The shortest distance between an atom of the substrate and one of the film.", "contact_potential_eV": "The film's work function less the substrate's, on the bare faces that join."}, "search": ["the learned potential PET-MAD, with D3's dispersion, relaxed 32 placings, and has a work of separation of 4.25 J/m² for this one", "Cr ends, before relaxing and in one cell of its face, in Cr, Cr at 1.5 Å, Cr at 3.0 Å", "PdAs₂ ends, before relaxing and in one cell of its face, in As₂, Pd₂ at 0.7 Å, As₂ at 1.4 Å", "the potential has no spin, and was given V in place of Cr", "in the search, magnetic Cr kept its bulk's structure throughout"], "other_endings": [], "bonding": "shortest distance across 2.39 Å (As–Cr, the film's atom first); contacts within 1.17 times their covalent radii and 0.7 Å of both atoms' shortest: As–Cr 28.7 per nm² at 2.39–2.92 Å, Pd–Cr 17.2 per nm² at 2.83–3.13 Å", "magnetism": ["bulk Cr is antiferromagnetic, with 2.7 µB on Cr, which came lowest from 3 collinear starts in VASP's r²SCAN before it was relaxed, by 293 meV for each magnetic atom; longer and non-collinear orders weren't tried, and the real crystal's may differ", "in our DFT code's spheres, which differ from VASP's, its magnetic atoms nearest the interface have 2.5 to 3.0 µB on Cr, against 3.3 µB on Cr at the bare face; inside the slab they have 2.5 µB on Cr", "Cr's cells are counted as magnetic ones, and its slab's moments needn't cancel", "with spins started as in the bulk, the joined cell has −1.8 µB, and its parts 0.0"], "moments_of_the_structures_atoms_bohr_magnetons": [-3.29, 2.65, -2.47, 2.51, -2.46, 2.49, -2.39, 3.04, -3.29, 2.65, -2.48, 2.51, -2.48, 2.51, -2.5, 2.54, -3.29, 2.65, -2.48, 2.51, -2.48, 2.49, -2.5, 3.04, -3.29, 2.65, -2.47, 2.51, -2.46, 2.51, -2.39, 2.54, 0.01, 0.01, -0.0, -0.0, -0.0, -0.0, -0.0, -0.0, 0.0, 0.0, 0.01, 0.01, -0.0, -0.0, -0.0, -0.0, -0.01, -0.01, -0.0, -0.0, -0.02, -0.02, -0.09, -0.09], "structure": {"cell_A": [[5.902, 0.0, 0.0], [0.0, 5.902, 0.0], [0.0, 0.0, 35.84]], "symbols": "Cr Cr Cr Cr Cr Cr Cr Cr Cr Cr Cr Cr Cr Cr Cr Cr Cr Cr Cr Cr Cr Cr Cr Cr Cr Cr Cr Cr Cr Cr Cr Cr As As Pd Pd As As As As Pd Pd As As As As Pd Pd As As As As Pd Pd As As", "substrate_atoms": 32, "positions_from_the_learned_potential_A": [[1.48, 1.48, 6.74], [0.0, 0.0, 8.21], [1.48, 1.48, 9.69], [0.0, 0.0, 11.16], [1.48, 1.48, 12.64], [0.0, 0.0, 14.11], [1.48, 1.48, 15.59], [0.0, 0.0, 17.06], [1.48, 4.43, 6.74], [0.0, 2.95, 8.21], [1.48, 4.43, 9.69], [0.0, 2.95, 11.16], [1.48, 4.43, 12.64], [0.0, 2.95, 14.11], [1.48, 4.43, 15.59], [0.0, 2.95, 17.06], [4.43, 1.48, 6.74], [2.95, 0.0, 8.21], [4.43, 1.48, 9.69], [2.95, 0.0, 11.16], [4.43, 1.48, 12.64], [2.95, 0.0, 14.11], [4.43, 1.48, 15.59], [2.95, 0.0, 17.06], [4.43, 4.43, 6.74], [2.95, 2.95, 8.21], [4.43, 4.43, 9.69], [2.95, 2.95, 11.16], [4.43, 4.43, 12.64], [2.95, 2.95, 14.11], [4.43, 4.43, 15.59], [2.95, 2.95, 17.06], [5.0, 0.74, 29.1], [2.04, 5.16, 29.1], [4.23, 4.47, 28.27], [1.28, 1.44, 28.28], [3.59, 2.12, 27.73], [0.63, 3.78, 27.73], [0.57, 0.8, 26.02], [3.52, 5.1, 26.02], [1.25, 4.42, 25.31], [4.21, 1.48, 25.31], [1.94, 2.16, 24.59], [4.89, 3.74, 24.59], [4.88, 0.84, 22.98], [1.92, 5.07, 22.98], [4.23, 4.44, 22.29], [1.28, 1.47, 22.28], [3.53, 2.19, 21.47], [0.57, 3.72, 21.47], [0.35, 0.6, 20.12], [3.3, 5.31, 20.12], [1.24, 4.39, 19.08], [4.2, 1.52, 19.08], [1.54, 1.6, 18.32], [4.49, 4.3, 18.32]], "relaxed_positions_A": [[1.48, 1.48, 6.74], [0.0, 0.0, 8.21], [1.48, 1.48, 9.69], [0.0, 0.0, 11.16], [1.48, 1.47, 12.64], [0.01, -0.0, 14.11], [1.49, 1.46, 15.59], [0.0, 0.02, 17.15], [1.48, 4.43, 6.74], [0.0, 2.95, 8.21], [1.48, 4.43, 9.69], [0.0, 2.95, 11.16], [1.48, 4.43, 12.63], [0.01, 2.95, 14.09], [1.49, 4.44, 15.58], [0.04, 2.92, 16.94], [4.43, 1.48, 6.74], [2.95, 0.0, 8.21], [4.43, 1.48, 9.69], [2.95, 0.0, 11.16], [4.43, 1.47, 12.63], [2.96, 0.0, 14.11], [4.44, 1.47, 15.58], [2.95, -0.02, 17.15], [4.43, 4.43, 6.74], [2.95, 2.95, 8.21], [4.43, 4.43, 9.69], [2.95, 2.95, 11.16], [4.43, 4.43, 12.64], [2.96, 2.95, 14.09], [4.44, 4.45, 15.59], [2.99, 2.98, 16.94], [5.0, 0.74, 29.16], [2.04, 5.16, 29.16], [4.23, 4.46, 28.33], [1.29, 1.44, 28.33], [3.59, 2.12, 27.79], [0.64, 3.78, 27.79], [0.58, 0.8, 26.08], [3.53, 5.1, 26.08], [1.25, 4.42, 25.37], [4.21, 1.48, 25.37], [1.95, 2.16, 24.65], [4.9, 3.74, 24.64], [4.86, 0.83, 23.04], [1.91, 5.07, 23.05], [4.2, 4.45, 22.35], [1.25, 1.45, 22.35], [3.5, 2.19, 21.59], [0.55, 3.71, 21.59], [0.33, 0.64, 20.11], [3.28, 5.26, 20.11], [1.15, 4.34, 19.2], [4.1, 1.56, 19.2], [1.61, 1.8, 18.48], [4.56, 4.1, 18.48]], "largest_force_eV_per_A": 0.065}, "run_times": ["structure search with the learned potential PET-MAD and D3 (56 atoms): 131 s on 16 vCPUs (AMD EPYC).", "r²SCAN+rVV10 relaxation of a slab in our DFT code, 3 runs (24 to 56 atoms): 43 to 652 s each on 16 vCPUs (AMD EPYC).", "r²SCAN+rVV10 single point of a slab in our DFT code, 3 runs (24 to 56 atoms): 21 to 301 s each on 16 vCPUs (AMD EPYC, Intel Xeon)."]}